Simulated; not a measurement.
{"formula": "V6RhAl", "space_group": "Pm-3", "property": "orbital make-up of the electronic states", "method": {"name": "r²SCAN, with Löwdin's projections of the states", "program": "our DFT code", "known_error": "In our tests on 61 crystals, our DFT code and VASP agreed within 0.05 eV on a centre and 1 point on a share nine times in ten, but another choice of orbitals often changes a share by 10 to 60% of itself, and typically moves a centre by 0.1 eV, or by 0.3 for an early metal's d and 0.7 for a metal's p."}, "notes": ["Our DFT code projects the states on free atoms' orbitals, made orthogonal by Löwdin's method, and our own script averages over energy, so counts and shares are approximate.", "A shell's centre is the mean energy of the middle 80% of its filled states, over all its element's atoms, and its marks are the means around their 10% and 90% points. Its count includes its share of the bonds, so a formally empty shell has one too.", "Energies are from the Fermi level, and states are counted down to −12 eV, or −17 for V 3d and Al 3p. A shell may have gaps between its marks, so its centre is a mean and needn't be a level. Weight in a distant band can pull a mark far out, and the centre too.", "Densities of states are of both spins, and are converged to about 5%, except beside narrow peaks and in dips. Those at the Fermi level are averaged over about 0.1 eV, so beside a steep edge they take in its tail.", "The rest of the states lies in shells that aren't named, such as most elements' outer s, or in no orbital, as between the atoms. Most metals' empty p shells aren't projected on, so their neighbours' counts and shares take in part of that weight."], "structure": {"cell": {"a": 4.756}, "sites": [["V", "6f", 0.2481, 0, 0.5], ["Rh", "1a", 0, 0, 0], ["Al", "1b", 0.5, 0.5, 0.5]], "relaxed_in": "r²SCAN", "starting_structure": "a calculated one, made by putting other elements into a structure from the Materials Project or the Crystallography Open Database and relaxing it with the learned potential PET-OMat"}, "values": {"filled_shells": {"V 3d": {"electrons_per_atom": 4.0, "centre_eV": -1.68, "lower_mark_eV": -4.0, "upper_mark_eV": -0.5}, "Rh 4d": {"electrons_per_atom": 8.2, "centre_eV": -3.76, "lower_mark_eV": -4.5, "upper_mark_eV": -1.9}, "Al 3p": {"electrons_per_atom": 2.6, "centre_eV": -3.0, "lower_mark_eV": -5.1, "upper_mark_eV": -1.3}}, "states_at_the_fermi_level_per_eV_per_atom": 0.92, "mean_states_per_eV_per_atom_in_ranges_from_the_fermi_level": {"−1.5 to 0 eV": 1.18, "−0.3 to 0 eV": 0.8, "0 to 0.3 eV": 1.17, "0 to 1.5 eV": 0.94}, "shares_at_the_fermi_level_percent": {"V 3d": 84, "Rh 4d": 3, "Al 3p": 2, "the rest": 12}, "states_at_the_fermi_level_per_eV_per_atom_of_its_element": {"V 3d": 1.03, "Rh 4d": 0.23, "Al 3p": 0.12}}, "ground_state": {"method": "r²SCAN", "program": "our DFT code", "energy_above_hull_meV_per_atom": 40, "magnetic_order": "none"}, "notes_on_the_results": {"notes": ["Within 1.5 eV of the Fermi level the density of states, per eV and atom and averaged over about 0.1 eV, is highest (1.90) at −0.95 eV. It stays above half of that from −2.18 to −0.63 eV, which reaches beyond those 1.5 eV. Within 1.5 eV of the Fermi level it is lowest (0.40) at +0.90 eV."]}, "run_times": {"this_property": ["Our DFT code, r²SCAN single point with density of states (8 atoms, 8×8×8 k-mesh, 14×14×14 k-mesh for the density of states): 18 s on 4 vCPUs (AMD EPYC)."]}}